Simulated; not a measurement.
{"property": "hyperfine couplings of a paramagnetic defect, as ESR and ENDOR would see them", "host": "silicon", "formula": "Si", "defect": "As on a site of Si next to an interstitial C", "symbol": "As_Si–C_i", "charge": 0, "spin_S": "1/2", "method": "Every coupling is calculated by DFT, and not measured, in the plane-wave PAW program VASP 6.6.1 (a patched build), with the tensors as in Szász, Hornos, Marsman and Gali (Phys. Rev. B 88, 075202). Each is under its method's name: the screened hybrid HSE06; DD-PBE0, an unscreened hybrid with a share of 1/ε∞ = 0.089 of exact exchange (with ε∞ from HSE06 in our DFT code); the meta-GGA r²SCAN; or the GGA PBEsol. With less exact exchange a trapped carrier tends to spread further. The cell has 216 sites, on r²SCAN's lattice from our DFT code, with the Γ point alone, a cutoff of 400 eV and the PAW files As_GW, C and Si_GW. The starting structure and the spin came from an earlier search over sites, shapes and spins, in r²SCAN and HSE06 in our DFT code. HSE06 relaxed it at that spin, aiming at forces under 0.05 eV/Å. Each method was then made self-consistent at that one structure and spin, from HSE06's orbitals. To show the one k-point's error, which is probably smaller in the hybrids, PBEsol was also run on a 2×2×2 Monkhorst–Pack mesh. The contact term includes VASP's perturbative term for the core's polarisation at C, which VASP finds with a GGA's potential in every method. It leaves out the frozen core's polarisation at As and Si. The calculation is scalar-relativistic, with no spin–orbit coupling, and so has no g shift and no orbital term. It has no vibrations either. Nuclear spins, moments and abundances are from EasySpin's table, after Stone (IAEA INDC(NDS)-0658 and 0650).", "lab_check": "For nuclei other than transition-metal guests' own, the method passed its check against 73 measured couplings of 45 centres: HSE06's median error in a coupling's size was 7%, with 65 within 30%. DD-PBE0's was 7%, r²SCAN's 10% and PBEsol's 19%. HSE06's median error in 16 measured quadrupole couplings' sizes was 8%, and 58 of 71 centres had the point group of their source's model. Signs weren't checked, and many of the measured values were read from abstracts or from others' tables. Another 8 measured centres have no finished calculation.", "known_error": "In tests in HSE06 on a few centres, the largest coupling of the atom with the most spin changed by up to 7% in a cell twice as large (5 centres, in SiC, AlN, Si₃N₄ and HfO₂), by up to 3% with a higher cutoff and finer grids (9 centres), and by under 1% when relaxed further (10). In the first two of those tests, weaker couplings changed by up to 11% and 6%. All of those were at the Γ point. For five more centres in smaller cells of InGaZnO₄, In₂O₃ and ZnO, three of them at a mean-value point, the higher cutoff and finer grids changed none by over 4%. In narrower gaps the spin reaches further, and the errors are larger: for Se⁺ in Si, in PBEsol, 512 sites on a mesh changed the nearest Si's coupling by about 20%, and a weaker one by over a factor of two. Each PAW file was tested on a few small radicals or free ions, against all-electron X2C in PySCF in the same functional, with the coupling's operator by our own code. Each isotope below has VASP's error in a for the worst test with s-like spin, and for the worst with pure p or d spin, whose a comes from polarisation alone, where there was such a test. Those errors are percentages of the all-electron HSE06 value, and a positive one lies on the side away from zero. With p or d spin, much of r²SCAN's and PBEsol's difference from HSE06 in a is this error in the core's treatment, so b and the atoms' spins compare the functionals more fairly. The field gradients weren't tested in that way. Quadrupole couplings of B, Zn, Ga, Ge and In may be somewhat off. Searching 61 defects again, with three times the random moves, found a lower state at 7 of their 183 stable charges (4%).", "definitions": "Couplings are for H = S·A·I, with the state's whole spin S, and include the sign of the isotope's magnetic moment. The isotropic part a is the contact term. The axial part b is half of the dipolar principal value of largest size, so an axial tensor has a + 2b along its axis and a − b across it. At g = 2, 28.0 MHz splits a line by 1 mT. Vzz is the electric field gradient's principal value of largest size, and η is |Vxx − Vyy|/|Vzz|. In the methods other than HSE06, b and Vzz are from the principal values whose axes lie nearest to HSE06's. An atom's spin is the net spin, in electrons, of all the space that is nearer to it than to any other atom, so a vacancy's is shared among its neighbours. The parts by angular momentum are those within its PAW sphere, which misses much of a diffuse orbital and can take in some of a neighbour's. Places are in Å from the defect's middle. They and the axes are in the Cartesian frame of the primitive cell below. A small v is a vacancy.", "notes": ["In PBEsol the largest coupling of the atom with the most spin differs between the one k-point and the mesh by 24% of the larger, so the other methods' values may be rough too."], "structure_in_HSE06": {"in_words": "One As lies between the sites, with 1 C at 1.90 Å and 3 Si at 2.34 to 2.78 Å. One C lies 0.98 Å from a 4-fold site of Si, with 2 Si at 1.85 to 1.86 Å and 1 As at 1.90 Å. Those two atoms are 1.90 Å apart.", "atoms_as_element_x_y_z_spin": ["As -0.19 0.21 0.91 -0.01", "C 0.19 -0.21 -0.91 0.63", "Si 1.45 -1.46 -1.44 0.01", "Si -1.03 1.01 -1.61 0.01", "Si 1.77 1.19 1.71 0.04", "Si -1.20 -1.76 1.69 0.04", "Si 0.28 2.54 2.91 0.01", "Si -2.31 2.30 0.00 0.00", "Si -2.55 -0.29 2.91 0.01"]}, "spin_on_all_atoms_by_element": {"HSE06": {"As": -0.01, "C": 0.63, "Si": 0.38}, "DD-PBE0": {"As": 0.0, "C": 0.55, "Si": 0.45}, "r²SCAN": {"As": -0.01, "C": 0.61, "Si": 0.4}, "PBEsol": {"As": 0.0, "C": 0.37, "Si": 0.63}, "PBEsol on the mesh": {"As": 0.01, "C": 0.48, "Si": 0.51}}, "isotopes": {"¹³C": {"I": "1/2", "γ/2π_MHz/T": 10.708, "natural_abundance_percent": 1.07, "tests_on_radicals": {"with s-like spin": {"all_electron_a_in_HSE06_MHz": 288, "VASP's_error_percent": {"HSE06": 1, "r²SCAN": 9, "PBEsol": 5}}, "with pure p spin": {"all_electron_a_in_HSE06_MHz": 83.2, "VASP's_error_percent": {"HSE06": 5, "r²SCAN": 40, "PBEsol": 19}}, "VASP's_error_in_b_in_HSE06_percent": 3}}, "⁷⁵As": {"I": "3/2", "γ/2π_MHz/T": 7.315, "Q_barn": 0.314, "natural_abundance_percent": 100.0, "tests_on_radicals": {"with s-like spin": {"all_electron_a_in_HSE06_MHz": 1127, "VASP's_error_percent": {"HSE06": 2, "r²SCAN": -3, "PBEsol": 3}}, "with pure p spin": {"all_electron_a_in_HSE06_MHz": -25.0, "VASP's_error_percent": {"HSE06": 43, "r²SCAN": 218, "PBEsol": -30}}, "VASP's_error_in_b_in_HSE06_percent": 1}}, "²⁹Si": {"I": "1/2", "γ/2π_MHz/T": -8.465, "natural_abundance_percent": 4.6832, "tests_on_radicals": {"with s-like spin": {"all_electron_a_in_HSE06_MHz": -416, "VASP's_error_percent": {"HSE06": 1, "r²SCAN": -5, "PBEsol": 2}}, "with pure p spin": {"all_electron_a_in_HSE06_MHz": -145, "VASP's_error_percent": {"HSE06": 3, "r²SCAN": -15, "PBEsol": 8}}, "VASP's_error_in_b_in_HSE06_percent": -1}}}, "about_the_shells": "No symmetry was imposed on the runs. The approximate point group has those of the crystal's operations that keep the nearby atoms within 0.07 Å (0.2 Å in a flexible network, if its bonds match), and the main spins and their couplings within 15%, in HSE06 or on a mesh if one was run. Spins and tensors are averaged over it, since the supercell and its k-point often have less symmetry than the defect. Where they split like nuclei by more than that, the group found is too low. A shell is the nuclei of one element that lie about as far from the defect's middle and whose principal values match within about 5% of the largest, by symmetry or by chance. Its values are their mean, and its place, neighbours and axis are those of one of them. Only the defect's own atoms, those with the most spin and the most strongly coupled are given, and none that lies nearly as close to the defect's image in the next cell. The values are for one frozen structure, whose spin can be gathered on fewer atoms than ESR finds. A real centre that hops or tunnels between like distortions shows their average, and one on another of the host's sites may differ.", "approximate_point_group": "Cs", "shells": [{"nucleus": "¹³C", "count": 1, "role": "the defect's own and the one with the most spin in HSE06", "place_Å": "0.19 -0.21 -0.91", "neighbours": "2 Si at 1.85 to 1.86 Å and 1 As at 1.90 Å", "spin_on_each_atom": {"HSE06": 0.628, "DD-PBE0": 0.553, "r²SCAN": 0.613, "PBEsol": 0.367, "PBEsol on the mesh": 0.48}, "spin_in_its_sphere_in_HSE06": {"s": 0.021, "p": 0.313}, "isotropic_a_MHz": {"HSE06": 74.0, "DD-PBE0": 56.5, "r²SCAN": 126, "PBEsol": 34.8, "PBEsol on the mesh": 46.7}, "core's_part_of_a_in_HSE06_MHz": -65.7, "axial_b_MHz": {"HSE06": 55.0, "DD-PBE0": 49.3, "r²SCAN": 55.7, "PBEsol": 31.9, "PBEsol on the mesh": 41.9}, "principal_values_in_HSE06_MHz": [184, 19.6, 18.3], "axis_of_b_in_HSE06": "0.71 0.71 0.00"}, {"nucleus": "⁷⁵As", "count": 1, "role": "the defect's own", "place_Å": "-0.19 0.21 0.91", "from_the_nearest_atom_with_the_most_spin_Å": 1.9, "neighbours": "1 C at 1.90 Å and 2 Si at 2.34 Å", "spin_on_each_atom": {"HSE06": -0.006, "DD-PBE0": 0.0, "r²SCAN": -0.009, "PBEsol": 0.003, "PBEsol on the mesh": 0.006}, "spin_in_its_sphere_in_HSE06": {"s": -0.002, "p": -0.016, "d": 0.009}, "isotropic_a_MHz": {"HSE06": -23.9, "DD-PBE0": -15.5, "r²SCAN": -0.49, "PBEsol": -8.95, "PBEsol on the mesh": -10.4}, "axial_b_MHz": {"HSE06": -5.17, "DD-PBE0": -4.35, "r²SCAN": -4.99, "PBEsol": -2.82, "PBEsol on the mesh": -4.99}, "principal_values_in_HSE06_MHz": [-34.2, -21.0, -16.5], "axis_of_b_in_HSE06": "-0.28 0.28 0.92", "quadrupole_coupling_eQVzz/h_MHz": {"HSE06": -102, "DD-PBE0": -92.2, "r²SCAN": -98.2, "PBEsol": -74.6, "PBEsol on the mesh": -85.0}, "η_in_HSE06": 0.64}, {"nucleus": "²⁹Si", "count": 2, "place_Å": "1.77 1.19 1.71", "from_the_nearest_atom_with_the_most_spin_Å": 3.36, "neighbours": "3 Si at 2.31 to 2.37 Å and 1 As at 2.34 Å", "spin_on_each_atom": {"HSE06": 0.039, "DD-PBE0": 0.038, "r²SCAN": 0.04, "PBEsol": 0.029, "PBEsol on the mesh": 0.038}, "spin_in_its_sphere_in_HSE06": {"s": 0.004, "p": 0.017}, "isotropic_a_MHz": {"HSE06": -33.3, "DD-PBE0": -34.2, "r²SCAN": -38.8, "PBEsol": -34.0, "PBEsol on the mesh": -31.4}, "axial_b_MHz": {"HSE06": -5.5, "DD-PBE0": -5.24, "r²SCAN": -5.41, "PBEsol": -3.54, "PBEsol on the mesh": -5.23}, "principal_values_in_HSE06_MHz": [-44.3, -28.2, -27.5], "axis_of_b_in_HSE06": "0.51 0.49 0.70"}, {"nucleus": "²⁹Si", "count": 2, "place_Å": "0.22 -2.99 -2.72", "from_the_nearest_atom_with_the_most_spin_Å": 3.32, "neighbours": "4 Si at 2.35 to 2.36 Å", "spin_on_each_atom": {"HSE06": 0.032, "DD-PBE0": 0.034, "r²SCAN": 0.034, "PBEsol": 0.031, "PBEsol on the mesh": 0.033}, "spin_in_its_sphere_in_HSE06": {"s": 0.004, "p": 0.012, "d": 0.001}, "isotropic_a_MHz": {"HSE06": -32.8, "DD-PBE0": -30.1, "r²SCAN": -34.3, "PBEsol": -21.6, "PBEsol on the mesh": -26.3}, "axial_b_MHz": {"HSE06": -4.23, "DD-PBE0": -4.4, "r²SCAN": -4.36, "PBEsol": -4.02, "PBEsol on the mesh": -4.11}, "principal_values_in_HSE06_MHz": [-41.2, -28.9, -28.2], "axis_of_b_in_HSE06": "0.59 0.56 0.58"}, {"nucleus": "²⁹Si", "count": 2, "place_Å": "0.29 2.53 -2.79", "from_the_nearest_atom_with_the_most_spin_Å": 3.32, "neighbours": "4 Si at 2.32 to 2.36 Å", "spin_on_each_atom": {"HSE06": 0.033, "DD-PBE0": 0.035, "r²SCAN": 0.035, "PBEsol": 0.033, "PBEsol on the mesh": 0.034}, "spin_in_its_sphere_in_HSE06": {"s": 0.004, "p": 0.013, "d": 0.001}, "isotropic_a_MHz": {"HSE06": -28.6, "DD-PBE0": -26.4, "r²SCAN": -30.7, "PBEsol": -20.9, "PBEsol on the mesh": -23.0}, "axial_b_MHz": {"HSE06": -4.61, "DD-PBE0": -4.8, "r²SCAN": -4.72, "PBEsol": -4.39, "PBEsol on the mesh": -4.5}, "principal_values_in_HSE06_MHz": [-37.8, -24.3, -23.7], "axis_of_b_in_HSE06": "-0.57 -0.57 0.59"}, {"nucleus": "²⁹Si", "count": 1, "place_Å": "-1.03 1.01 -1.61", "from_the_nearest_atom_with_the_most_spin_Å": 1.86, "neighbours": "1 C at 1.86 Å and 3 Si at 2.32 to 2.43 Å", "spin_on_each_atom": {"HSE06": 0.01, "DD-PBE0": 0.016, "r²SCAN": 0.006, "PBEsol": 0.022, "PBEsol on the mesh": 0.022}, "spin_in_its_sphere_in_HSE06": {"s": -0.004, "p": -0.011, "d": 0.012}, "isotropic_a_MHz": {"HSE06": 34.7, "DD-PBE0": 27.5, "r²SCAN": 32.6, "PBEsol": 16.0, "PBEsol on the mesh": 20.3}, "axial_b_MHz": {"HSE06": -0.56, "DD-PBE0": -0.14, "r²SCAN": -0.72, "PBEsol": 0.42, "PBEsol on the mesh": 0.24}, "principal_values_in_HSE06_MHz": [35.4, 35.0, 33.5], "axis_of_b_in_HSE06": "-0.31 0.31 0.90"}, {"nucleus": "²⁹Si", "count": 1, "place_Å": "1.45 -1.46 -1.44", "from_the_nearest_atom_with_the_most_spin_Å": 1.85, "neighbours": "1 C at 1.85 Å and 3 Si at 2.35 to 2.44 Å", "spin_on_each_atom": {"HSE06": 0.006, "DD-PBE0": 0.013, "r²SCAN": 0.001, "PBEsol": 0.018, "PBEsol on the mesh": 0.019}, "spin_in_its_sphere_in_HSE06": {"s": -0.004, "p": -0.013, "d": 0.012}, "isotropic_a_MHz": {"HSE06": 33.7, "DD-PBE0": 26.3, "r²SCAN": 32.1, "PBEsol": 15.4, "PBEsol on the mesh": 19.5}, "axial_b_MHz": {"HSE06": -0.86, "DD-PBE0": -0.44, "r²SCAN": -1.01, "PBEsol": 0.2, "PBEsol on the mesh": -0.04}, "principal_values_in_HSE06_MHz": [34.6, 34.5, 32.0], "axis_of_b_in_HSE06": "0.46 -0.46 0.76"}, {"nucleus": "²⁹Si", "count": 2, "place_Å": "4.34 -1.61 -4.04", "from_the_nearest_atom_with_the_most_spin_Å": 5.38, "neighbours": "4 Si at 2.35 to 2.36 Å", "spin_on_each_atom": {"HSE06": 0.01, "DD-PBE0": 0.011, "r²SCAN": 0.011, "PBEsol": 0.01, "PBEsol on the mesh": 0.012}, "spin_in_its_sphere_in_HSE06": {"s": 0.001, "p": 0.003}, "isotropic_a_MHz": {"HSE06": -9.14, "DD-PBE0": -9.53, "r²SCAN": -10.1, "PBEsol": -8.24, "PBEsol on the mesh": -9.09}, "axial_b_MHz": {"HSE06": -1.23, "DD-PBE0": -1.26, "r²SCAN": -1.25, "PBEsol": -1.13, "PBEsol on the mesh": -1.45}, "principal_values_in_HSE06_MHz": [-11.6, -8.05, -7.76], "axis_of_b_in_HSE06": "0.66 -0.50 -0.56"}], "agreement_between_methods": {"about": "Each is against HSE06. The overlap is 1 − Σ|s − s′|/Σ(|s| + |s′|) over all atoms, and is 1 where their spins are the same. The counts and the mean are over the shells above that have a principal value of 5 MHz or more in HSE06, and the mean is of the changes' sizes, in the principal value whose axis lies nearest to that of HSE06's largest.", "DD-PBE0": {"overlap_of_the_atoms'_spins": 0.92, "shells_with_the_same_sign_of_a": "8 of 8", "same_strongest_shell": true, "mean_change_in_the_largest_principal_value_percent": 13}, "r²SCAN": {"overlap_of_the_atoms'_spins": 0.97, "shells_with_the_same_sign_of_a": "8 of 8", "same_strongest_shell": true, "mean_change_in_the_largest_principal_value_percent": 17}, "PBEsol": {"overlap_of_the_atoms'_spins": 0.71, "shells_with_the_same_sign_of_a": "8 of 8", "same_strongest_shell": true, "mean_change_in_the_largest_principal_value_percent": 35}}, "host_crystal": {"space_group": "Fd-3m", "primitive_cell_Å": ["0.0000 2.7221 -2.7221", "-2.7221 -2.7221 0.0000", "0.0000 2.7221 2.7221"], "supercell_matrix": [[-3, -6, -3], [-3, 0, 3], [-3, 0, -3]], "nearest_image_Å": 16.3}, "run_times": ["a rough start in PBEsol or PBEsol+U, an HSE06 relaxation, and the couplings in HSE06 and then in the three other methods, and in PBEsol on a mesh, in VASP (217 atoms): 5,376 s on 32 vCPUs (AMD EPYC)."]}